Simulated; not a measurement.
{"formula": "Ba4Ru3O10", "space_group": "Cmce", "property": "relaxed structure and ground state", "method": {"name": "r²SCAN", "program": "dft", "in_general": "The crystal is relaxed with density functional theory in a plane-wave PAW code, using r²SCAN, a meta-GGA functional, with spin. DFT starts from a learned potential's guess (PET-MAD or PET-OMat) where that lies near the starting structure, and from the starting structure too where the guess goes far. A few collinear magnetic orders are tried wherever a moment survives, and the relaxation keeps the starting symmetry unless such an order lowers it. All this is at 0 K, for perfectly ordered crystals, without zero-point energy, spin–orbit coupling, a Hubbard U or long-range dispersion forces."}, "caution": "Some of these results are doubtful; see the notes after them.", "values": {"volume_Å3_per_atom": 14.78, "density_g_per_cm3": 6.69, "formation_energy_eV_per_atom": -2.164, "cohesive_energy_eV_per_atom": 5.43, "band_gap_eV": 0.44, "least_direct_gap_eV": 0.47, "magnetic_order": "antiferromagnetic", "net_spin_moment_μB_per_formula_unit": 0.0, "largest_atomic_spin_moment_μB": 1.08}, "structure": {"cell": {"a": 5.78, "b": 13.27, "c": 13.106}, "sites": [["Ba", "8f", 0, 0.0352, 0.3619], ["Ba", "8f", 0, 0.2385, 0.1112], ["Ru", "4a", 0, 0, 0], ["Ru", "8f", 0, 0.124, 0.8509], ["O", "8e", 0.25, 0.3777, 0.25], ["O", "8f", 0, 0.0338, 0.1533], ["O", "8f", 0, 0.2319, 0.3535], ["O", "16g", 0.2295, 0.1115, 0.9638]], "relaxed_in": "r²SCAN", "starting_structure": "a calculated one from the Materials Project", "before_relaxation": {"space_group": "Cmce", "cell": {"a": 5.823, "b": 13.325, "c": 13.107}, "sites": [["Ba", "8f", 0, 0.0352, 0.3616], ["Ba", "8f", 0, 0.2403, 0.1118], ["Ru", "4a", 0, 0, 0], ["Ru", "8f", 0, 0.1233, 0.8515], ["O", "8e", 0.25, 0.3796, 0.25], ["O", "8f", 0, 0.034, 0.1518], ["O", "8f", 0, 0.2334, 0.353], ["O", "16g", 0.2308, 0.1099, 0.9651]]}}, "notes_on_the_results": {"notes": ["Relaxed Ba₄Ru₃O₁₀: space group Cmce, 34 atoms in the primitive cell, 14.78 Å³ per atom, 6.69 g/cm³", "Neighbours: Ba1 has 10 O at 2.61 to 2.95 Å. Ba2 has 10 O at 2.72 to 3.18 Å [1 more O at 3.40 Å]. Ru1 has 6 O (4 at 2.04 and 2 at 2.06 Å) and 2 Ru at 2.55 Å [RuO₆ octahedron, angles 81 to 99°]. Ru2 has 6 O at 1.91 to 2.10 Å and 1 Ru at 2.55 Å [RuO₆ octahedron, angles 83 to 95°]. O1 has 2 Ru at 1.96 Å (179° apart) and 4 Ba (2 at 2.93 and 2 at 2.97 Å). O2 and O4 have 2 Ru at 1.99 to 2.10 Å (76 to 79° apart) and 4 Ba at 2.72 to 2.95 Å. O3 has 1 Ru at 1.91 Å and 4 Ba (1 at 2.61, 2 at 2.93 and 1 at 3.18 Å). The shortest Ba–Ru distance is 3.44 Å and Ba–Ba 3.74 Å.", "Formation energy: −2.164 eV per atom, from bcc Ba (space group Im-3m), hcp Ru (space group P6_3/mmc) and O₂ molecules.", "Magnetism: antiferromagnetic, with no net moment. Spins are opposed in all of the Ru2–Ru2 pairs at 3.92 Å and in all at 5.11 Å. The spins form alternating (001) layers, 2.6 to 3.9 Å apart. The pairs that O bridges at over 140° are Ru–O–Ru at 3.92 Å (179°), all opposed. The moments within atomic spheres, whose radii are about 0.4 of each atom's shortest bond and so grow with it, are Ru2 ±1.08, O2 ±0.05, O3 ±0.15, O4 ±0.07 μB.", "This is the lowest state found from 13 collinear starts. On the structure relaxed from parallel spins, rougher runs with fewer k-points give the states these energies in meV per magnetic atom, by the share of Ru2–Ru2 pairs that are opposed: none at 3.94 Å, all at 5.08 Å and all at 5.89 Å, −14.2; this order (all at 3.94 Å, all at 5.08 Å and all at 5.89 Å), −14.1; none at 3.94 Å, all at 5.08 Å and none at 5.89 Å, −12.6; none at 3.94 Å, none at 5.08 Å and all at 5.89 Å, −0.9; parallel, 0. With each relaxed and with the full k-points, this state lies 25 meV per magnetic atom below parallel spins. The order that is lowest in the list has no final run to set against this one, so the pattern of the opposed spins is in doubt. The list leaves out further states, from +24 up. In the list, the state at 0 is a metal. The atoms that count as magnetic here are 2/3 of the Ru.", "Band gap (r²SCAN): 0.44 eV, indirect, from the zone-boundary point k = (0, 1, 0) to a point near k = (0.4, 0, 0). The least direct gap is 0.47 eV, at a point near k = (0.41, 0, 0). Here k is in the reciprocal axes of the conventional cell."], "on_the_method": {"caveats": ["The order that is lowest in the list has no final run to set against this one, so the pattern of the opposed spins is in doubt."]}}, "run_times": {"this_calculation": ["The learned potential PET-MAD, first guess at the structure, which DFT may not use (34 atoms): 12 s on 4 vCPUs (AMD EPYC).", "r²SCAN single point, 12 runs (spin-polarised): from 14 s (34 atoms, 48 k-points, light settings) to 3.3 min (68 atoms, 54 k-points, light settings) on 16 vCPUs, summing to 8.9 min.", "r²SCAN single point, 5 runs: from 16 s (34 atoms, 48 k-points, light settings) to 3.0 min (34 atoms, 48 k-points, spin-polarised, light settings) on 4 vCPUs, summing to 8.6 min.", "r²SCAN relaxation, 2 runs (34 atoms, 80 k-points): 46 s (9 steps) and 76 s (spin-polarised, 10 steps) on 16 vCPUs (AMD EPYC).", "r²SCAN relaxation (34 atoms, 48 k-points, spin-polarised, 6 steps): 2.6 min on 4 vCPUs (Intel Xeon 6975P-C).", "r²SCAN single point with band energies (34 atoms, 80 k-points, bands at 72 k-points, spin-polarised): 6 s on one H100 GPU.", "r²SCAN single point with band energies (34 atoms, 80 k-points, bands at 24 k-points, spin-polarised): 4.3 min on 4 vCPUs (Intel Xeon 6975P-C).", "Together these used 3.9 vCPU-hours and 6 s of an H100."]}}